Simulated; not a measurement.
{"formula": "Ce3NpO8", "space_group": "R-3m", "property": "effective masses", "method": {"name": "r²SCAN without spin–orbit coupling or phonons, as the bare bands' conductivity masses, averaged over each edge's carriers at 300 K", "program": "The DFT code and BoltzTraP2 26.3.1"}, "notes": ["A carrier's mass is the harmonic mean over directions.", "The distance to the next band is the least at one k-point, among the states within 0.1 eV of the edge.", "A density-of-states mass is that of one band with both spins which would hold as many carriers.", "The moments are held in their order, which a real crystal may have lost at 300 K. Another order, even of nearly the same energy, can halve or double a heavy mass.", "Values are capped at 50 mₑ. A heavier mass is only rough, and the interpolation's noise can make it far too light.", "In reality an actinide's 5f bands are much changed by spin–orbit coupling and by correlation, which are left out, so the figures for any edge that is made of them are only a rough guide.", "Coordinates of k are in the reciprocal axes of the conventional cell.", "The remaining notes are on the crystal's structure and ground state.", "A partly filled 5f shell has several states in r²SCAN, and a calculation can end in one that is up to 0.1 eV per atom above the lowest, with another gap and another ranking of the magnetic orders.", "The ground state's moments on neptunium are the spins alone, without the orbital moments that spin–orbit coupling brings. The real moments on neptunium, and their order, may be quite different, or they may vanish.", "r²SCAN puts the filled 5f levels of neptunium too high and the empty ones too low, so the real gap may be much wider than r²SCAN's, as it was by 1.5 to 2 eV in our tests of three dioxides.", "The ground state's two gaps alone don't show whether spin–orbit coupling has inverted the bands.", "With spin–orbit coupling a gap in r²SCAN is usually too narrow, unless the bands are inverted, so it needn't be nearer the real one than the gap without.", "r²SCAN can choose the wrong magnetic order, or give one to a crystal that really has none."], "caution": "Some of these results are doubtful; see the notes after them.", "structure": {"cell": {"a": 3.845, "c": 37.599}, "sites": [["Ce", "3a", 0, 0, 0], ["Ce", "6c", 0, 0, 0.2498], ["Np", "3b", 0, 0, 0.5], ["O", "6c", 0, 0, 0.0627], ["O", "6c", 0, 0, 0.1868], ["O", "6c", 0, 0, 0.3125], ["O", "6c", 0, 0, 0.4383]], "relaxed_in": "r²SCAN", "starting_structure": "a calculated one, made by putting other elements into a structure from the Materials Project or the Crystallography Open Database and relaxing it with the learned potential PET-OMat"}, "values": {"electron_mass_mₑ": 13, "electron_masses_by_direction_mₑ": {"in the ab plane": 12, "along c": 17}, "electron_density_of_states_mass_mₑ": 18, "effective_density_of_conduction_states_at_300_K_per_cm3": 2e+21, "conduction_bottom_at": "Γ", "distance_to_the_next_conduction_band_of_its_spin_eV": 0.0, "distance_to_the_conduction_bottom_of_the_other_spin_eV": 0.02, "hole_mass_mₑ": 8.8, "hole_masses_by_direction_mₑ": {"in the ab plane": 5.9, "along c": "over 50"}, "hole_density_of_states_mass_mₑ": 9.3, "effective_density_of_valence_states_at_300_K_per_cm3": 7.1e+20, "valence_top_at": "zone-boundary point k = (0.5, 0, 0.5)", "distance_to_the_next_valence_band_of_its_spin_eV": 0.05, "distance_to_the_valence_top_of_the_other_spin_eV": 1.94}, "ground_state": {"method": "r²SCAN", "program": "dft", "energy_above_hull_meV_per_atom": 1, "magnetic_order": "ferromagnetic", "kind_of_order_is_decided_in_this_method": false}, "notes_on_the_results": {"notes": ["The conduction band comes within 0.02 eV of its bottom at the zone-boundary point k = (0, 0.5, 1) too.", "The valence band comes within 0.02 eV of its top at the zone-boundary point k = (0, 0.5, 1) too.", "Holes, whose edge lies at the zone-boundary point k = (0.5, 0, 0.5): 5.88 mₑ in the ab plane and 18000 along c, with a harmonic mean of 8.81. Their band comes within 0.02 eV of that edge at the zone-boundary point k = (0, 0.5, 1), where the gap counts as direct. Their density-of-states mass, that of one band with both spins which would hold as many carriers as all their valleys do, is 9.28 mₑ. At the edge's own wavevector, the next band of its spin lies 0.08 eV lower. Among the states within 0.1 eV of the edge, that vertical distance falls to about 0.05 eV. The other spin's edge lies about 1.94 eV lower.", "The gap of these bands, 0.33 eV, is well under HSE06's, 1.91, so their edges may be other states than the real ones, or have other shapes.", "The conduction band may be cerium's 4f, which r²SCAN misplaces.", "The remaining notes are on the crystal's structure and ground state.", "The magnetic order is undecided, since the lowest states are too close to rank with confidence."], "on_the_method": {"known_error": "We have no test on magnets or on bands as narrow as its electrons' and holes', whose masses depend strongly on the functional, and whose real carriers often hop as small polarons."}}, "run_times": {"this_property": ["r²SCAN single point with band energies, 5 runs (12 atoms, 338 k-points, spin-polarised): from 22 s (bands at 66 k-points) to 77 s (bands at 320 k-points) on 16 vCPUs, summing to 4.4 min.", "BoltzTraP2, band interpolation and Boltzmann transport (12 atoms, 31 bands, 342 irreducible k-points): 14 s on 4 vCPUs (AMD EPYC).", "Together these used 71 vCPU-minutes."]}}